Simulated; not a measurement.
{"material": "amorphous B₄₉Si₄₀P₁₁ oxide", "nominal_atomic_percent": {"B": 17.44, "O": 64.41, "P": 3.91, "Si": 14.23}, "how_its_cells_were_made": "The learned potential PET-MAD-S 1.6 cooled 6 melts of about 103 atoms (starting temperature 3900 to 4500 K) at 110 to 120 K/ps, with its pressure corrected to DFT's, to 45% of their starting temperature, and then to 300 K in a few ps. VASP, in r²SCAN+rVV10 without spin, then relaxed each glass's atoms and volume at 0 K. Springs kept the hot anions from pairing. So fast a quench leaves more disorder than a real glass has, and the composition may really crystallise or unmix.", "cell": "Number 6 of 6. One cell's values scatter about the glass's.", "atoms_in_the_cell": {"B": 18, "O": 67, "P": 4, "Si": 15}, "structure": {"method": "A learned potential's quench, last relaxed in r²SCAN+rVV10 by our DFT code.", "cubic_cell_side_angstrom": 11.251, "positions_angstrom": {"B": [[2.51, 7.37, 5.32], [1.45, 8.08, 3.01], [5.15, 6.65, 2.35], [0.84, 10.74, 7.42], [4.3, 2.79, 5.39], [6.8, 0.66, 3.01], [4.97, 8.29, 0.3], [9.68, 5.05, 3.12], [10.13, 3.15, 8.25], [7.53, 6.14, 2.76], [0.87, 1.01, 2.58], [7.1, 3.04, 10.04], [6.63, 8.04, 7.53], [11.17, 10.04, 3.26], [6.9, 1.74, 0.9], [2.7, 6.09, 2.2], [2.81, 0.7, 0.86], [5.14, 0.25, 1.43]], "O": [[9.21, 5.47, 0.06], [8.33, 5.12, 3.27], [10.72, 10.26, 11.06], [7.06, 0.65, 4.34], [10.35, 4.06, 3.77], [1.73, 7.99, 9.24], [3.0, 1.52, 11.01], [1.81, 7.2, 2.07], [1.32, 3.88, 5.19], [6.63, 10.92, 9.25], [10.37, 5.94, 2.31], [0.77, 9.21, 2.61], [0.98, 2.27, 3.11], [2.63, 5.98, 5.48], [10.02, 8.0, 0.45], [9.33, 5.97, 8.74], [1.94, 0.28, 7.49], [3.71, 8.29, 11.01], [8.46, 9.49, 10.44], [10.39, 4.07, 7.26], [3.48, 1.91, 6.0], [9.36, 8.74, 6.47], [5.88, 9.24, 11.12], [7.41, 1.56, 2.16], [9.96, 3.55, 9.55], [5.65, 2.68, 5.29], [6.81, 8.3, 8.84], [3.82, 11.18, 1.33], [2.24, 2.62, 8.82], [6.2, 6.09, 3.03], [3.77, 3.92, 4.73], [0.11, 10.51, 8.55], [2.63, 5.45, 9.5], [6.56, 0.81, 6.94], [0.65, 1.24, 10.27], [9.71, 6.32, 6.12], [10.3, 9.54, 4.19], [8.03, 6.98, 1.8], [3.93, 6.42, 2.85], [6.42, 2.29, 9.14], [2.84, 5.39, 0.95], [5.63, 8.53, 6.78], [2.05, 10.26, 10.35], [8.26, 2.42, 5.85], [7.54, 7.17, 6.93], [7.49, 4.3, 9.66], [9.0, 10.06, 1.63], [5.38, 7.41, 1.22], [3.84, 9.29, 8.56], [0.43, 10.18, 6.26], [8.22, 7.57, 4.49], [4.39, 0.88, 8.33], [1.46, 3.45, 11.08], [1.8, 7.97, 4.35], [11.23, 0.15, 3.13], [9.32, 0.03, 6.09], [3.09, 8.06, 6.33], [0.54, 6.24, 7.82], [5.8, 11.1, 2.56], [0.6, 5.95, 10.59], [5.74, 1.09, 0.53], [7.47, 2.63, 0.05], [1.62, 0.67, 1.51], [2.07, 5.04, 3.18], [9.94, 1.86, 7.85], [10.85, 1.99, 5.34], [4.0, 10.56, 6.26]], "P": [[2.46, 4.73, 4.59], [1.87, 2.24, 10.17], [9.49, 9.49, 0.38], [8.65, 7.46, 5.87]], "Si": [[10.16, 9.96, 5.72], [6.91, 9.5, 9.93], [9.0, 4.85, 9.87], [6.0, 0.91, 8.45], [1.36, 6.44, 9.2], [0.57, 10.87, 10.06], [6.86, 1.64, 5.59], [3.44, 0.65, 7.03], [1.94, 5.03, 10.97], [0.19, 3.04, 4.3], [9.6, 1.61, 6.27], [9.45, 6.63, 1.14], [4.13, 9.11, 6.97], [10.31, 5.67, 7.49], [2.88, 8.97, 9.82]]}}, "density": {"method": "The volume that VASP's r²SCAN+rVV10 gave after the learned potential's quench.", "known_error": "It was 4% from the measured density (root mean square) in 45 oxide glasses and dense films.", "g_per_cm3": 2.11}, "thermal_conductivity": {"method": "Calculated by the harmonic theory of Allen and Feldman, in r²SCAN+rVV10 without spin, by our plane-wave PAW DFT code. That relaxed the cell's atoms again at its volume, to 0.003 eV/Å, and found its force constants by perturbation theory, at 500 eV and Γ. They were interpolated to 4×4×4 wavevectors, with the long-ranged forces of the Born charges. A mode's diffusivity sums its couplings to the others by the heat flux, and we gave that sum's delta function a Gaussian's standard deviation of 1.7 meV, which is four spacings of the lower half of the modes. The modes have Bose–Einstein statistics, and the structure is frozen at every temperature. Anharmonicity, the long free paths of sound waves, any electrons' heat and a film's interfaces are left out.", "known_error": "It usually reads low, and it failed its check on films. For about 55 bulk oxide glasses at room temperature, it gave a median 0.8 of the measured value, and 0.65 to 1.1 for eight in ten. About a quarter of those were measured as diffusivities, which we multiplied by our own heat capacities. For 19 oxide and nitride films the median was 0.8 too, but that range was 0.5 to 1.6, and it predicted the changes between one laboratory's films no better than assuming none. In–Zn and In–Ga–Zn oxides read 0.45 to 0.75, and no oxide of Hf or Zr could be checked. Other temperatures are nearly unchecked, and the cold values can be much lower still, as Si₃N₄'s was at 100 K.", "at_300_k_w_per_m_k": 0.724, "along_x_y_and_z_at_300_k_w_per_m_k": [0.706, 0.796, 0.67], "by_temperature_w_per_m_k": {"100 K": 0.368, "150 K": 0.497, "200 K": 0.592, "250 K": 0.665, "300 K": 0.724, "400 K": 0.811, "500 K": 0.872, "600 K": 0.915}}, "dielectric_response": {"method": "Perturbation theory in r²SCAN+rVV10 by our DFT code, on a shifted 2×2×2 mesh, with the ions' part from the harmonic modes at Γ. One soft mode can dominate that part in a cell.", "known_error": "These weren't themselves checked against measurements. In 356 oxide cells both constants were a median 2% above those of a method in VASP, whose static constant erred by about 25% against measured oxides. That one was 1.6 to 1.8 times too high for five of nine films with much La or Zr, and only 0.4 to 0.6 of the four highest measured constants, those of Nb₂O₅, SrTa₂O₆, LaLuO₃ and a bismuth borate.", "electronic_dielectric_constant": 2.18, "static_dielectric_constant": 3.81, "mean_born_charges_e": {"B": 2.31, "O": -1.56, "P": 3.52, "Si": 3.26}}, "run_times": ["r²SCAN+rVV10 relaxation, perturbation theory with a field and Allen–Feldman sums in our DFT code (104 atoms): 440 s on 16 vCPUs (AMD EPYC)."]}